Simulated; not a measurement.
{"formula": "ScCoGa5", "space_group": "P4/mmm", "property": "orbital make-up of the electronic states", "method": {"name": "r²SCAN, with Löwdin's projections of the states", "program": "our DFT code", "known_error": "In our tests on 61 crystals, our DFT code and VASP agreed within 0.05 eV on a centre and 1 point on a share nine times in ten, but another choice of orbitals often changes a share by 10 to 60% of itself, and typically moves a centre by 0.1 eV, or by 0.3 for an early metal's d and 0.7 for a metal's p."}, "notes": ["Our DFT code projects the states on free atoms' orbitals, made orthogonal by Löwdin's method, and our own script averages over energy, so counts and shares are approximate.", "A shell's centre is the mean energy of the middle 80% of its filled states, over all its element's atoms, and its marks are the means around their 10% and 90% points. Its count includes its share of the bonds, so a formally empty shell has one too.", "Energies are from the Fermi level, and states are counted down to −12 eV, or −17 for Sc 3d, Ga 4s and Ga 4p. A shell may have gaps between its marks, so its centre is a mean and needn't be a level. Weight in a distant band can pull a mark far out, and the centre too.", "Densities of states are of both spins, and are converged to about 5%, except beside narrow peaks and in dips. Those at the Fermi level are averaged over about 0.1 eV, so beside a steep edge they take in its tail.", "The rest of the states lies in shells that aren't named, such as most elements' outer s, or in no orbital, as between the atoms. Most metals' empty p shells aren't projected on, so their neighbours' counts and shares take in part of that weight.", "The d shell of Sc is wide enough to take in part of the neighbours' states, so its weight in the filled states and at the Fermi level can be too high."], "structure": {"cell": {"a": 4.101, "c": 6.562}, "sites": [["Sc", "1a", 0, 0, 0], ["Co", "1b", 0, 0, 0.5], ["Ga", "1c", 0.5, 0.5, 0], ["Ga", "4i", 0, 0.5, 0.3042]], "relaxed_in": "r²SCAN", "starting_structure": "a calculated one from the Materials Project"}, "values": {"filled_shells": {"Sc 3d": {"electrons_per_atom": 2.1, "centre_eV": -2.45, "lower_mark_eV": -6.5, "upper_mark_eV": -0.5}, "Co 3d": {"electrons_per_atom": 8.0, "centre_eV": -1.9, "lower_mark_eV": -3.6, "upper_mark_eV": -0.8}, "Ga 4s": {"electrons_per_atom": 1.1, "centre_eV": -6.82, "lower_mark_eV": -10.3, "upper_mark_eV": -2.9}, "Ga 4p": {"electrons_per_atom": 2.1, "centre_eV": -4.02, "lower_mark_eV": -8.8, "upper_mark_eV": -1.0}}, "states_at_the_fermi_level_per_eV_per_atom": 0.29, "mean_states_per_eV_per_atom_in_ranges_from_the_fermi_level": {"−1.5 to 0 eV": 0.56, "−0.3 to 0 eV": 0.3, "0 to 0.3 eV": 0.26, "0 to 1.5 eV": 0.38}, "shares_at_the_fermi_level_percent": {"Ga 4p": 42, "Co 3d": 28, "Sc 3d": 20, "Ga 4s": 7, "the rest": 3}, "states_at_the_fermi_level_per_eV_per_atom_of_its_element": {"Sc 3d": 0.41, "Co 3d": 0.57, "Ga 4s": 0.03, "Ga 4p": 0.17}}, "ground_state": {"method": "r²SCAN", "program": "our DFT code", "energy_above_hull_meV_per_atom": 0, "magnetic_order": "none"}, "notes_on_the_results": {"notes": ["Within 1.5 eV of the Fermi level the density of states, per eV and atom and averaged over about 0.1 eV, is highest (1.22) at −1.40 eV. It stays above half of that from −1.83 to −1.18 eV, which reaches beyond those 1.5 eV. Within 1.5 eV of the Fermi level it is lowest (0.25) at +0.25 eV."]}, "run_times": {"this_property": ["Our DFT code, r²SCAN single point with density of states (7 atoms, 486 k-points, 2,560-point k-mesh for the density of states): 30 s on 4 vCPUs (AMD EPYC)."]}}